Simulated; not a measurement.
{"formula": "Ba2PdCu3Ge4", "space_group": "P-4m2", "property": "plasma frequency and Fermi velocity", "method": {"name": "r²SCAN", "program": "The DFT code and BoltzTraP2 26.3.1", "known_error": "In our tests on 28 metals, its plasma frequencies missed the measured ones by 13% in the median and were mostly too high, most of all in the magnets Fe and FeSn, at 1.7 and 2.6 times the measured."}, "notes": ["BoltzTraP2 interpolated the bands from 1650 irreducible k-points. The sums over the Fermi surface are at 300 K, without spin–orbit coupling. The plasma frequency is Drude's, unscreened. All electrons are taken to have one mean free path λ, which isn't calculated. Correlations that make electrons heavier are left out."], "values": {"plasma_frequency_eV": 4.66, "rms_fermi_velocity_1e5_m_per_s": 5.98, "resistivity_times_mean_free_path_1e-16_ohm_m2": 14.4, "lowest_plasma_frequency_eV": 2.25, "highest_plasma_frequency_eV": 5.48, "resistivity_times_mean_free_path_along_best_axis_1e-16_ohm_m2": 10.6, "resistivity_times_mean_free_path_along_worst_axis_1e-16_ohm_m2": 49.3}, "structure": {"cell": {"a": 4.424, "c": 10.431}, "sites": [["Ba", "2g", 0, 0.5, 0.2511], ["Pd", "1a", 0, 0, 0], ["Cu", "1b", 0.5, 0.5, 0], ["Cu", "2g", 0, 0.5, 0.6185], ["Ge", "1c", 0.5, 0.5, 0.5], ["Ge", "1d", 0, 0, 0.5], ["Ge", "2g", 0, 0.5, 0.8831]], "relaxed_in": "r²SCAN", "starting_structure": "a calculated one from the Alexandria database"}, "ground_state": {"method": "r²SCAN", "program": "dft", "energy_above_hull_meV_per_atom": 76, "magnetic_order": "none"}, "notes_on_the_results": {"notes": ["The plasma frequency is 5.48 eV in the ab plane and 2.25 along c, with a root mean square of 4.66. On their own k-mesh, these sums have 0.47 states per eV and atom at the Fermi level.", "The resistivity times λ is 10.6 × 10⁻¹⁶ Ω m² in the ab plane and 49.3 along c, with a harmonic mean of 14.4."]}, "run_times": {"this_property": ["r²SCAN single point with band energies (10 atoms, 256 k-points, bands at 50 k-points): 25 s on 4 vCPUs (AMD EPYC).", "r²SCAN single point with band energies, 9 runs (10 atoms, 256 k-points): from 15 s (bands at 105 k-points) to 45 s (bands at 825 k-points) on 16 vCPUs (AMD EPYC), summing to 5.1 min.", "BoltzTraP2, band interpolation and Boltzmann transport, 5 runs (10 atoms, 6 bands): from 4 s (50 irreducible k-points) to 22 s (1,650 irreducible k-points) on 4 vCPUs (AMD EPYC), summing to 47 s.", "Together these used 86 vCPU-minutes."]}}